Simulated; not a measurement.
{"formula": "Sc3Rh3GeAs2", "space_group": "P-62m", "property": "optical response and colour of a metal", "method": {"name": "r²SCAN", "program": "dft", "known_error": "In our tests on 21 metals, its reflectance near 633 nm missed the measured one by 4 percentage points in the median, but by 19 to 28 in copper, TiN and AuAl₂, and in an earlier test by 38 in VN."}, "notes": ["The spectrum is that of independent particles, without local fields or spin–orbit coupling. The free electrons' damping isn't calculated, but taken as 0.1 eV. The transitions between bands are smeared by 0.1 eV, and their lifetimes, which would smooth peaks and dips, are left out.", "A reflectance is a flat surface's at normal incidence, and the colour is that of its mirror reflection in daylight. They and ε are means over polarisations. The film is free-standing and has that mean ε, and the sunlight is AM1.5G. The sphere is far smaller than the wavelength, and a value for a range is a mean over photon energy. The dip is the lowest clear local minimum from 390 to 750 nm, and its place is only rough.", "The lowest plasmon is taken as the first energy at which ε₁ rises through zero with an ε₂ under 2, or under 5 if that zero is sharp. The strongest peak of energy loss can lie far higher. Over 8 eV ε₁ often grazes zero, so the plasmon can be many eV wide, and another zero could have counted. Its energy hasn't been tested against measurement."], "structure": {"cell": {"a": 6.653, "c": 3.83}, "sites": [["Sc", "3f", 0.418, 0, 0], ["Rh", "3g", 0.7536, 0, 0.5], ["Ge", "1a", 0, 0, 0], ["As", "2d", "1/3", "2/3", 0.5]], "relaxed_in": "r²SCAN", "starting_structure": "a calculated one from the Open Quantum Materials Database"}, "values": {"unscreened_plasma_energy_of_free_electrons_eV": 3.69, "least_unscreened_plasma_energy_over_polarisations_eV": 2.57, "polarisation_of_plasmon_and_onset": "along c", "lowest_plasmon_eV": 18.06, "interband_onset_eV": null, "reflectance_percent": {"450 nm": 45, "550 nm": 43, "633 nm": 42, "650 nm": 43}, "permittivity_at_633_nm": {"ε1": 7.5, "ε2": 14}, "dip_in_reflectance": {"wavelength_nm": 620, "reflectance_percent": 42}, "interband_ε2": {"0.5 eV": 30, "0.75 eV": 9.0, "1 eV": 5.8, "1.25 eV": 9.0, "1.5 eV": 17, "2 eV": 14, "3 eV": 18, "5 eV": 9.2}, "colour_CIELAB": {"L*": 72, "a*": 0, "b*": -2, "C*": 2}, "sunlight_absorbed_by_an_opaque_piece_percent": 51, "daylight_through_a_10_nm_film_percent": 28, "width_of_hyperbolic_range_eV": 0.25, "absorption_of_a_small_sphere_in_water_um2_per_um3": {"400 to 700 nm": 12, "700 to 1350 nm": 5.8}, "mean_interband_ε2_from_800_to_2500_nm": 11}, "ground_state": {"method": "r²SCAN", "program": "dft", "energy_above_hull_meV_per_atom": 0, "magnetic_order": "none"}, "notes_on_the_results": {"notes": ["The free electrons' plasma energy is 3.69 eV (2.6 across c and 5.3 along c). The plasmon is given for light polarised along c, where the crystal conducts best. That polarisation's ε₁ first rises through zero at 1.77 eV, but with an ε₂ of 9.6 that is too damped to count as a plasmon. The lowest zero that is sharp, or has little loss, is the plasmon at 18.06 eV.", "Up to 8 eV, the mean ε₂ of the transitions between bands has a local peak of 19 at 3.0 eV. For light polarised along c, the ε₂ of the transitions between bands is already over 1 at 0.3 eV, the lowest energy that is looked at, so no onset is given. A clear window, in which it stays under 1 just above the plasmon, is looked for only where the plasmon lies under 5 eV.", "At 633 nm, by axis, ε is 9.4 + 17i across c and 3.6 + 9.2i along c. Depending on the polarisation, it reflects 46% across c and 35% along c, a contrast of 10 points by the unrounded values.", "The absorption of a small sphere of it in water has no strong, clear peak between 0.5 and 5 eV, but rises to 54 μm² per μm³ by 5 eV. The sphere's plasmon needs ε₁ near −3.5 and a small ε₂.", "From 0.93 eV to 1.18 eV the crystal is hyperbolic: ε₁ is negative for one polarisation and positive for another, and in both larger in size than ε₂. The loss matters least at 1.03 eV, where ε is 12 + 5.8i across c and −18 + 9.2i along c. Its lower end is set by the positive ε₁, and just beyond it ε is 6.8 + 6.9i across c. Its upper end is set by the negative ε₁, and just beyond it ε is −9.5 + 9.8i along c."]}, "run_times": {"this_property": ["r²SCAN single point with independent-particle optics (9 atoms, 539 k-points, 141 bands, k·p interpolation between the k-points): 89 s on 4 vCPUs (AMD EPYC)."]}}